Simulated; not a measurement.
{"formula": "La2O2(CO3)", "space_group": "Cmcm", "property": "effective masses", "method": {"name": "r²SCAN without spin–orbit coupling or phonons, as the bare bands' conductivity masses, averaged over each edge's carriers at 300 K", "program": "The DFT code and BoltzTraP2 26.3.1", "known_error": "In our tests against HSE06 with spin–orbit coupling, r²SCAN's mean masses were 8% off for the electrons of 12 semiconductors and 13% off for the holes of nine, which were mostly too light."}, "notes": ["A carrier's mass is the harmonic mean over directions.", "The distance to the next band is the least at one k-point, among the states within 0.1 eV of the edge.", "Coordinates of k are in the reciprocal axes of the conventional cell.", "The remaining notes are on the crystal's structure and ground state.", "The gap in r²SCAN is typically 20 to 30% too narrow, by our tests."], "values": {"electron_mass_mₑ": 1.5, "electron_masses_by_direction_mₑ": {"along a": 1.1, "along b": 1.2, "along c": 3.9}, "electron_density_of_states_mass_mₑ": 2.5, "effective_density_of_conduction_states_at_300_K_per_cm3": 1e+20, "conduction_bottom_at": "near k = (0.3, 1, 0)", "distance_to_the_next_conduction_band_eV": 0.0, "hole_mass_mₑ": 1.9, "hole_masses_by_direction_mₑ": {"along b": 1.7, "along c": 1.9, "along a": 2.3}, "hole_density_of_states_mass_mₑ": 3.1, "effective_density_of_valence_states_at_300_K_per_cm3": 1.3e+20, "valence_top_at": "near k = (0.3, 1, 0)", "distance_to_the_next_valence_band_eV": 0.0}, "structure": {"cell": {"a": 4.017, "b": 7.178, "c": 15.992}, "sites": [["La", "8f", 0, 0.1657, 0.0953], ["C", "4c", 0, 0.4273, 0.25], ["O", "4c", 0, 0.2497, 0.25], ["O", "8f", 0, 0.1652, 0.5569], ["O", "8f", 0, 0.4872, 0.679]], "relaxed_in": "r²SCAN", "starting_structure": "a guess, made by putting other elements into another crystal's structure, and relaxing or resizing it with learned potentials"}, "ground_state": {"method": "r²SCAN", "program": "dft", "energy_above_hull_meV_per_atom": 22, "magnetic_order": "none"}, "notes_on_the_results": {"notes": ["The remaining notes are on the crystal's structure and ground state.", "The crystal lies 22 meV per atom above another structure of this formula, one from the Materials Project in space group C2/c."]}, "run_times": {"this_property": ["r²SCAN single point with band energies, 5 runs (16 atoms, 48 k-points): from 8 s (bands at 62 k-points) to 17 s (bands at 320 k-points) on 16 vCPUs (AMD EPYC), summing to 61 s.", "r²SCAN single point with band energies (16 atoms, 48 k-points, bands at 2 k-points): 9 s on 4 vCPUs (AMD EPYC).", "BoltzTraP2, band interpolation and Boltzmann transport (16 atoms, 6 bands, 274 irreducible k-points): 7 s on 4 vCPUs (AMD EPYC).", "Together these used 17 vCPU-minutes."]}}